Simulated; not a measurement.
{"formula": "KFe3(SeO4)2(OH)6", "space_group": "R-3m", "property": "infrared spectrum", "method": {"name": "r²SCAN+U (U = 2.5 eV on Fe), from the harmonic vibrations at Γ and the Born charges, with those charges from Berry phases, and with the electronic permittivity in HSE06", "program": "dft", "known_error": "In our tests of r²SCAN on 200 measured infrared and Raman lines of 41 crystals, half of the frequencies were within 1.6% and nine in ten within 7%, soft ones worst, but no intensity was compared with a measurement; none of those tests was on a magnet."}, "notes": ["In our tests HSE06's electronic permittivity was 5% below the measured one in MnO, and 7 to 25% below PBEsol+U's in four oxides.", "By symmetry, the optical modes are 8A1g + 11Eg, seen in Raman spectra alone; 10A2u + 14Eu, seen in infrared spectra alone; and 4A1u + 3A2g, seen in neither.", "Only a few kinds of bond are examined in naming a mode's motion, so it may also stretch others.", "The magnetic order has less symmetry than the atoms, and the modes are averaged over its domains, so any splitting that it causes is left out.", "The lines are at their harmonic, transverse frequencies. Stability away from Γ wasn't calculated. Intensities are areas, averaged over directions and for a mole of the formula as it's written. A relative one has the largest as 100, and is null where symmetry forbids the line. Brackets give the direction of the field that is absorbed. Only the main shares of the kinetic energy are given.", "Harmonic stretches of bonds to H lie several per cent above the real ones.", "The remaining notes are on the crystal's structure and ground state.", "In our tests on oxides, the gap in r²SCAN with a U missed measured ones by 0.5 eV on average, and was about as often too wide as too narrow.", "r²SCAN+U can choose the wrong magnetic order, or give one to a crystal that really has none."], "caution": "The crystal's structure or ground state is in some doubt; see the notes after the results.", "values": {"infrared_active_lines": 24, "strongest_line_cm-1": 3542, "its_intensity_km_per_mol": 4101, "total_intensity_km_per_mol": 19541, "highest_polar_longitudinal_frequency_cm-1": 3594, "lines": [{"frequency_cm-1": 103, "symmetry": "Eu (⊥ c)", "relative_intensity": 1, "raman_active": false, "kinetic_energy": "K 58%, Fe 23%"}, {"frequency_cm-1": 109, "symmetry": "A1u", "relative_intensity": null, "raman_active": false, "kinetic_energy": "O 51%, Fe 48%"}, {"frequency_cm-1": 115, "symmetry": "Eg", "relative_intensity": null, "raman_active": true, "kinetic_energy": "Se 55%, O 45%", "motion": "shifts SeO₄ groups"}, {"frequency_cm-1": 118, "symmetry": "A2g", "relative_intensity": null, "raman_active": false, "kinetic_energy": "O 100%", "motion": "turns SeO₄ groups"}, {"frequency_cm-1": 132, "symmetry": "Eu (⊥ c)", "relative_intensity": 0, "raman_active": false, "kinetic_energy": "Fe 39%, O 26%, K 20%"}, {"frequency_cm-1": 147, "symmetry": "A2u (∥ c)", "relative_intensity": 2, "raman_active": false, "kinetic_energy": "K 88%"}, {"frequency_cm-1": 154, "symmetry": "Eu (⊥ c)", "relative_intensity": 2, "raman_active": false, "kinetic_energy": "O 47%, Fe 30%, K 15%"}, {"frequency_cm-1": 172, "symmetry": "A1u", "relative_intensity": null, "raman_active": false, "kinetic_energy": "O 59%, Fe 40%", "motion": "turns SeO₄ groups"}, {"frequency_cm-1": 182, "symmetry": "A1g", "relative_intensity": null, "raman_active": true, "kinetic_energy": "Se 64%, O 35%", "motion": "shifts SeO₄ groups"}, {"frequency_cm-1": 193, "symmetry": "Eg", "relative_intensity": null, "raman_active": true, "kinetic_energy": "O 97%", "motion": "shifts OH groups"}, {"frequency_cm-1": 198, "symmetry": "Eu (⊥ c)", "relative_intensity": 6, "raman_active": false, "kinetic_energy": "Fe 56%, O 42%"}, {"frequency_cm-1": 214, "symmetry": "Eu (⊥ c)", "relative_intensity": 21, "raman_active": false, "kinetic_energy": "O 71%, Fe 25%"}, {"frequency_cm-1": 218, "symmetry": "Eg", "relative_intensity": null, "raman_active": true, "kinetic_energy": "O 98%", "motion": "turns SeO₄ groups"}, {"frequency_cm-1": 222, "symmetry": "A2u (∥ c)", "relative_intensity": 1, "raman_active": false, "kinetic_energy": "O 63%, Se 22%"}, {"frequency_cm-1": 238, "symmetry": "Eu (⊥ c)", "relative_intensity": 0, "raman_active": false, "kinetic_energy": "O 70%, Fe 28%"}, {"frequency_cm-1": 269, "symmetry": "A1g", "relative_intensity": null, "raman_active": true, "kinetic_energy": "O 96%", "motion": "shifts OH groups"}, {"frequency_cm-1": 276, "symmetry": "A2u (∥ c)", "relative_intensity": 15, "raman_active": false, "kinetic_energy": "Fe 48%, O 42%"}, {"frequency_cm-1": 315, "symmetry": "Eg", "relative_intensity": null, "raman_active": true, "kinetic_energy": "O 92%", "motion": "shifts OH groups"}, {"frequency_cm-1": 320, "symmetry": "A2u (∥ c)", "relative_intensity": 2, "raman_active": false, "kinetic_energy": "Fe 72%, O 25%"}, {"frequency_cm-1": 344, "symmetry": "Eu (⊥ c)", "relative_intensity": 9, "raman_active": false, "kinetic_energy": "O 89%", "motion": "bends SeO₄ groups"}, {"frequency_cm-1": 366, "symmetry": "Eg", "relative_intensity": null, "raman_active": true, "kinetic_energy": "O 97%"}, {"frequency_cm-1": 413, "symmetry": "A1g", "relative_intensity": null, "raman_active": true, "kinetic_energy": "O 93%", "motion": "shifts OH groups"}, {"frequency_cm-1": 419, "symmetry": "Eg", "relative_intensity": null, "raman_active": true, "kinetic_energy": "O 75%, Se 18%", "motion": "bends SeO₄ groups"}, {"frequency_cm-1": 420, "symmetry": "Eu (⊥ c)", "relative_intensity": 13, "raman_active": false, "kinetic_energy": "O 64%, Fe 22%", "motion": "stretches Fe–O"}, {"frequency_cm-1": 423, "symmetry": "A2u (∥ c)", "relative_intensity": 1, "raman_active": false, "kinetic_energy": "O 55%, Fe 36%", "motion": "shifts OH groups"}, {"frequency_cm-1": 426, "symmetry": "A2g", "relative_intensity": null, "raman_active": false, "kinetic_energy": "O 94%", "motion": "shifts OH groups"}, {"frequency_cm-1": 448, "symmetry": "A2u (∥ c)", "relative_intensity": 18, "raman_active": false, "kinetic_energy": "O 86%", "motion": "bends SeO₄ groups"}, {"frequency_cm-1": 454, "symmetry": "Eu (⊥ c)", "relative_intensity": 24, "raman_active": false, "kinetic_energy": "O 64%, Fe 31%", "motion": "stretches Fe–O"}, {"frequency_cm-1": 462, "symmetry": "A1g", "relative_intensity": null, "raman_active": true, "kinetic_energy": "O 91%", "motion": "bends SeO₄ groups"}, {"frequency_cm-1": 492, "symmetry": "Eu (⊥ c)", "relative_intensity": 50, "raman_active": false, "kinetic_energy": "O 78%, Fe 15%", "motion": "shifts OH groups"}, {"frequency_cm-1": 507, "symmetry": "A1u", "relative_intensity": null, "raman_active": false, "kinetic_energy": "O 82%", "motion": "shifts OH groups"}, {"frequency_cm-1": 561, "symmetry": "Eg", "relative_intensity": null, "raman_active": true, "kinetic_energy": "O 92%", "motion": "shifts OH groups"}, {"frequency_cm-1": 577, "symmetry": "A2u (∥ c)", "relative_intensity": 26, "raman_active": false, "kinetic_energy": "H 92%", "motion": "turns OH groups"}, {"frequency_cm-1": 589, "symmetry": "Eg", "relative_intensity": null, "raman_active": true, "kinetic_energy": "H 90%", "motion": "turns OH groups"}, {"frequency_cm-1": 668, "symmetry": "Eu (⊥ c)", "relative_intensity": 7, "raman_active": false, "kinetic_energy": "H 93%", "motion": "turns OH groups"}, {"frequency_cm-1": 766, "symmetry": "A1g", "relative_intensity": null, "raman_active": true, "kinetic_energy": "H 89%", "motion": "turns OH groups"}, {"frequency_cm-1": 832, "symmetry": "Eu (⊥ c)", "relative_intensity": 60, "raman_active": false, "kinetic_energy": "O 79%, Se 19%", "motion": "stretches Se–O antisymmetrically"}, {"frequency_cm-1": 842, "symmetry": "A2u (∥ c)", "relative_intensity": 6, "raman_active": false, "kinetic_energy": "O 98%", "motion": "stretches Se–O symmetrically"}, {"frequency_cm-1": 845, "symmetry": "A1g", "relative_intensity": null, "raman_active": true, "kinetic_energy": "O 99%", "motion": "stretches Se–O symmetrically"}, {"frequency_cm-1": 851, "symmetry": "Eg", "relative_intensity": null, "raman_active": true, "kinetic_energy": "O 79%, Se 18%", "motion": "stretches Se–O antisymmetrically"}, {"frequency_cm-1": 877, "symmetry": "A2u (∥ c)", "relative_intensity": 26, "raman_active": false, "kinetic_energy": "O 78%, Se 21%", "motion": "stretches Se–O antisymmetrically"}, {"frequency_cm-1": 887, "symmetry": "A1g", "relative_intensity": null, "raman_active": true, "kinetic_energy": "O 73%, Se 18%", "motion": "stretches Se–O antisymmetrically"}, {"frequency_cm-1": 976, "symmetry": "A2g", "relative_intensity": null, "raman_active": false, "kinetic_energy": "H 94%", "motion": "turns OH groups"}, {"frequency_cm-1": 1035, "symmetry": "Eu (⊥ c)", "relative_intensity": 19, "raman_active": false, "kinetic_energy": "H 92%", "motion": "turns OH groups"}, {"frequency_cm-1": 1035, "symmetry": "A1u", "relative_intensity": null, "raman_active": false, "kinetic_energy": "H 91%", "motion": "turns OH groups"}, {"frequency_cm-1": 1053, "symmetry": "Eg", "relative_intensity": null, "raman_active": true, "kinetic_energy": "H 91%", "motion": "turns OH groups"}, {"frequency_cm-1": 3542, "symmetry": "Eu (⊥ c)", "relative_intensity": 100, "raman_active": false, "kinetic_energy": "H 94%", "motion": "stretches O–H"}, {"frequency_cm-1": 3542, "symmetry": "Eg", "relative_intensity": null, "raman_active": true, "kinetic_energy": "H 94%", "motion": "stretches O–H"}, {"frequency_cm-1": 3572, "symmetry": "A2u (∥ c)", "relative_intensity": 65, "raman_active": false, "kinetic_energy": "H 94%", "motion": "stretches O–H"}, {"frequency_cm-1": 3580, "symmetry": "A1g", "relative_intensity": null, "raman_active": true, "kinetic_energy": "H 94%", "motion": "stretches O–H"}]}, "structure": {"cell": {"a": 7.427, "c": 17.516}, "sites": [["K", "3a", 0, 0, 0], ["Fe", "9d", 0.5, 0, 0.5], ["H", "18h", 0.1383, 0.8617, 0.55], ["Se", "6c", 0, 0, 0.312], ["O", "6c", 0, 0, 0.4052], ["O", "18h", 0.121, 0.879, 0.7199], ["O", "18h", 0.1258, 0.8742, 0.1393]], "relaxed_in": "r²SCAN+U (U = 2.5 eV on Fe)", "starting_structure": "a measured one from the Crystallography Open Database"}, "ground_state": {"method": "r²SCAN+U", "program": "dft", "energy_above_hull_meV_per_atom": 0, "magnetic_order": "ferrimagnetic", "kind_of_order_is_decided_in_this_method": false}, "notes_on_the_results": {"notes": ["The Born charges, as means over directions and each element's atoms, are 1.28 for K, 3.78 for Fe, 0.56 for H, 3.61 for Se and −1.66 for O. A line's dipole needn't follow from the mean Born charges, since their principal values run from 0.32 to 1.03 for H and from −2.85 to −0.91 for O.", "The remaining notes are on the crystal's structure and ground state.", "The magnetic order is undecided, since the lowest states are too close to rank with confidence.", "The gap depends on the order: in r²SCAN+U and on the same k-points, another state, with opposed spins and no net moment, has a gap that is 0.34 eV wider.", "A non-collinear magnetic order, of which none was calculated, is likely to be lower.", "In its magnetic order, a distortion shifts atoms by up to 0.01 Å, which is averaged out in the structure that is given."]}, "run_times": {"this_property": ["r²SCAN+U finite-difference Γ-point phonons with their ground state (26 atoms, 60 k-points, spin-polarised): 11 min on 16 vCPUs (AMD EPYC).", "r²SCAN+U single point with Berry-phase polarisation, 46 runs (26 atoms, 4×4×4 k-mesh, spin-polarised): 9 to 32 s each on 16 vCPUs, summing to 15 min.", "HSE06 single point (26 atoms, 16 k-points, spin-polarised): 29 s on 16 vCPUs (AMD EPYC).", "HSE06 DFPT permittivity and Born charges with their ground state (26 atoms, 16 k-points, further k-points of its own for the field's response, spin-polarised): 3.8 min on 32 vCPUs (AMD EPYC).", "Together these used 9.2 vCPU-hours."]}}